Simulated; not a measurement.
{"formula": "Ca3Ag3Sb2As", "space_group": "P-62m", "property": "electric field gradients and quadrupole couplings", "method": {"name": "r²SCAN", "program": "dft", "known_error": "These runs use's own PAW data, which differ from the ground state's."}, "notes": ["The gradients are for atoms at rest. Vzz is the tensor's principal value of largest size. A coupling is the size of eQVzz/h, for the isotope's tabulated quadrupole moment Q (Stone, IAEA, INDC(NDS)-0833, 2021).", "Spin–orbit coupling is left out, which can move the gradients at and beside Sb. In our tests it moved some heavy elements' by next to nothing, and Bi's in Bi₂Se₃ by over half.", "The remaining notes are on the crystal's structure and ground state.", "The ground state's two gaps alone don't show whether spin–orbit coupling has inverted the bands."], "caution": "Some of these results are doubtful; see the notes after them.", "structure": {"cell": {"a": 7.433, "c": 4.479}, "sites": [["Ca", "3f", 0.399, 0, 0], ["Ag", "3g", 0.7596, 0, 0.5], ["Sb", "2d", "1/3", "2/3", 0.5], ["As", "1a", 0, 0, 0]], "relaxed_in": "r²SCAN", "starting_structure": "a calculated one from the Open Quantum Materials Database"}, "values": {"sites": {"Ca": {"Vzz_1e21_V_per_m2": 0.66, "asymmetry": 0.12, "isotope": "43Ca", "quadrupole_coupling_size_MHz": 0.649, "highest_NQR_line_MHz": 0.139}, "Ag": {"Vzz_1e21_V_per_m2": 2.73, "asymmetry": 0.07}, "Sb": {"Vzz_1e21_V_per_m2": -18.1, "asymmetry": 0.0, "isotope": "121Sb", "quadrupole_coupling_size_MHz": 237, "highest_NQR_line_MHz": 71.1}, "As": {"Vzz_1e21_V_per_m2": 14.6, "asymmetry": 0.0, "Vzz_axis": "along c", "isotope": "75As", "quadrupole_coupling_size_MHz": 110, "highest_NQR_line_MHz": 55.1}}}, "ground_state": {"method": "r²SCAN", "program": "dft", "energy_above_hull_meV_per_atom": 23, "magnetic_order": "none"}, "notes_on_the_results": {"notes": ["By Löwdin's projections in the DFT code, As's p orbital along the axis of Vzz holds 1.33 electrons, and the two across it 1.46 each on average. These counts move charge from anions to cations, so they compare only between sites with like neighbours, and to about 0.03 electron. In our tests an imbalance of under 0.2 electron followed the gradient poorly.", "At Ca, Ag and Sb, a coarser mesh of k-points may change the gradient by up to a quarter, or by 0.04 × 10²¹ V/m² where it is small.", "The remaining notes are on the crystal's structure and ground state.", "The ground state's bands, in r²SCAN, touch or overlap only slightly, and that functional can close a real gap."]}, "run_times": {"this_property": ["r²SCAN single point with electric field gradients (9 atoms, 2,178 k-points): 1.7 min on 4 vCPUs (Intel Xeon).", "r²SCAN single point with electric field gradients on a coarser k-mesh as a check (9 atoms, 1,134 k-points): 40 s on 4 vCPUs (Intel Xeon).", "r²SCAN single point (9 atoms, 225 k-points): 25 s on 4 vCPUs (AMD EPYC).", "Together these used 11 vCPU-minutes."]}}